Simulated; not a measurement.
{"formula": "VNiP", "space_group": "Pnma", "property": "dilute substitutional solute", "of": {"solute": "Cr"}, "method": {"name": "r²SCAN supercell, relaxed in a fixed cell and corrected for its strain", "program": "dft", "known_error": "In pure non-magnetic metals, plain r²SCAN missed 22 measured heats of solution by 0.13 eV on average and up to 0.5, 32 changes of volume by 0.6 Å³ and up to 3.8, with transition metals' the worst, and 18 bindings with a vacancy by 0.07 eV and up to 0.2, and all three heats at saturation were 0.3 to 0.7 eV too high; no compound was checked; no magnet was checked in this functional."}, "notes": ["One atom of Cr took the place of one of V or Ni or P in an antiferromagnetic supercell of 96 atoms that repeats every 9.6 Å, and the atoms were relaxed in the fixed cell. Each of three unlike sites was calculated."], "caution": "The crystal's structure or ground state is in some doubt; see the notes after the results.", "structure": {"cell": {"a": 5.85, "b": 3.515, "c": 6.807}, "sites": [["V", "4c", 0.0273, 0.25, 0.1686], ["Ni", "4c", 0.1437, 0.25, 0.5649], ["P", "4c", 0.2654, 0.25, 0.8748]], "relaxed_in": "r²SCAN", "starting_structure": "a calculated one from the Materials Project"}, "values": {"replaces": "V", "heat_of_solution_from_its_element_eV": -0.69, "chemical_potential_of_the_replaced_atom_for_that_heat_from_its_element_eV": -1.41, "heat_of_solution_at_saturation_eV": 0.08, "change_of_volume_Å3_per_solute_atom": 0.6, "solute_moment_μB": 2.8}, "ground_state": {"method": "r²SCAN", "program": "dft", "energy_above_hull_meV_per_atom": 0, "magnetic_order": "antiferromagnetic"}, "notes_on_the_results": {"notes": ["Its heat of solution on V is −0.69 eV, counted from antiferromagnetic bcc Cr (space group Im-3m), so dissolving it gives off heat. That is for the growth of the host that favours the solute most, with a chemical potential, counted from the element at 0 K, of −1.41 eV for V, in equilibrium with solid V₂Ni₃P₃ from our own calculations. The heat would be −0.02 eV on Ni and 1.88 eV on P, in the growth that favours each. So those differences needn't be site preferences. The Cr prefers the site of V to that of Ni by 0.67 eV where the host is grown poorest in V or Ni, and the site of V to that of Ni by 0.36 eV where it is poorest in P. At saturation the heat on V is 0.08 eV, with chemical potentials, counted from the elements at 0 K, of 0.00 eV for Cr and −0.65 eV for V, in equilibrium with solid CrNiP from the Materials Project. The higher the heat at saturation, the less dissolves. r²SCAN puts the magnetic metal Cr too low in energy beside many of its compounds, so a heat that is counted from it may be some tenths of an eV too high, above all where the solute loses its moment.", "With the Cr on V, relaxing moves the nearest atoms: 5 P by 0.01 Å outwards; 6 Ni by 0.01 Å inwards; 2 V by under 0.01 Å. The Cr stays on the site, and as nearest neighbours has 5 P at 2.46 to 2.57 Å, 6 Ni at 2.68 to 2.78 Å and 2 V at 2.91 Å. By the cell's stress and the host's bulk modulus, each atom of Cr would swell the crystal by 0.6 Å³, or 5% of a mean atom's volume. The Cr has a moment of 2.77 μB. A real solute's may fluctuate or be screened, which this calculation can't show, and its size and heat depend on it. The cell has a net moment of 0.92 μB, along the solute's.", "On Ni the Cr would change the volume by +1.7 Å³, has a moment of 1.40 μB, and has 4 P at 2.27 Å, 2 Ni at 2.58 Å and 2 V at 2.63 to 2.68 Å. On P it would change the volume by +1.8 Å³, has a moment of 1.41 μB, and has 5 V at 2.30 to 2.66 Å and 4 Ni at 2.33 to 2.41 Å.", "No site between the atoms was calculated. Each cell was relaxed again after the Cr had been pushed 0.3 Å off its place, so that no symmetry could hold it. That gained no more than 0.02 eV. A lower form may still have been missed. Zero-point motion and the entropy of vibrations are left out.", "The remaining notes are on the crystal's structure and ground state.", "Only some starts reach its moments, and DFT often gives such a metal moments that the real one lacks, so this one's may not be real."]}, "run_times": {"this_property": ["Choice of a supercell: 2 s on 16 vCPUs (AMD EPYC).", "r²SCAN single point (24 atoms, 576 k-points, spin-polarised): 30 s on 16 vCPUs (AMD EPYC 9R45).", "r²SCAN single point, 8 runs (spin-polarised): from 72 s (24 atoms, 576 k-points) to 9.4 min (96 atoms, 16 k-points) on 16 vCPUs, summing to 28 min.", "r²SCAN single point, 3 runs (96 atoms, 144 k-points, spin-polarised): 15 to 27 min each on 32 vCPUs (Intel Xeon), summing to 61 min.", "r²SCAN relaxation in a fixed cell, 9 runs (96 atoms, 16 k-points, spin-polarised): from 3.4 min (4 steps) to 15 min (7 steps) on 16 vCPUs (Intel Xeon), summing to 69 min.", "Together these used 59 vCPU-hours.", "Its runs, timed or not, include those on the perfect crystal, but not any shared ones behind its elements' energies and its competing phases."]}}